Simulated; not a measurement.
{"formula": "Cs3CuBr5", "space_group": "Ibam", "property": "relaxed structure and formation energy", "method": {"name": "r²SCAN+rVV10", "program": "dft"}, "notes": ["A learned potential took the relaxation's first steps, and DFT finished it. No distortion of lower symmetry was looked for, except any that an order of spins or orbitals brings, so the crystal may be unstable against one.", "The hull is built from a list of measured and predicted phases of these elements, in the same method. Most of those were relaxed by a learned potential and then loosely by DFT, which in a few left the potential's cell as it was.", "In our tests the cohesive energies of 22 transition metals missed by 0.4 eV per atom on average, and a compound carries its elements' errors in proportion.", "A label such as Cs1 counts that element's sites, in the structure's order.", "The formation energy is relative to bcc Cs, fcc Cu and solid Br₂.", "Without a U, the gap in r²SCAN+rVV10 of a compound with moments on an open d shell can be several times too narrow.", "r²SCAN+rVV10 can choose the wrong magnetic order, or give one to a crystal that really has none."], "caution": "Some of these results are doubtful; see the notes after them.", "structure": {"cell": {"a": 9.321, "b": 9.536, "c": 15.259}, "sites": [["Cs", "4a", 0, 0, 0.25], ["Cs", "8j", 0.163, 0.343, 0], ["Cu", "4b", 0.5, 0, 0.25], ["Br", "4c", 0, 0, 0], ["Br", "16k", 0.1281, 0.3477, 0.3453]], "relaxed_in": "r²SCAN+rVV10", "before_relaxation": {"source": "a calculated one from the Alexandria database", "space_group": "I4/mcm", "cell": {"a": 9.813, "c": 15.499}, "sites": [["Cs", "4a", 0, 0, 0.25], ["Cs", "8h", 0.1641, 0.6641, 0], ["Cu", "4b", 0, 0.5, 0.25], ["Br", "4c", 0, 0, 0], ["Br", "16l", 0.1366, 0.6366, 0.346]]}}, "values": {"formation_energy_eV_per_atom": -1.514, "energy_above_hull_meV_per_atom": 22, "cohesive_energy_eV_per_atom": 3.06, "band_gap_eV": 0.4, "gap_is_direct": false, "least_direct_gap_eV": 0.45, "density_g_per_cm3": 4.22, "volume_Å3_per_atom": 37.67, "magnetic_order": "ferromagnetic", "kind_of_order_is_decided_in_this_method": false, "net_moment_μB_per_formula_unit": 1.0, "dimensions_of_bonding": 3, "is_polar": false, "nearest_neighbours_Å": {"Cu–Br": 2.38, "Cs–Br": 3.48}, "neighbours": {"Cs1": "10 Br (6 at 3.81 and 4 at 4.03 Å)", "Cs2": "8 Br at 3.48 to 3.79 Å", "Cu": "4 Br at 2.38 Å [CuBr₄ tetrahedron, angles 105 to 120°]", "Br1": "6 Cs (2 at 3.48, 2 at 3.61 and 2 at 3.81 Å)", "Br2": "1 Cu at 2.38 Å and 5 Cs at 3.56 to 4.03 Å"}, "lowest_mixture_of_other_formulas": [{"formula": "CsCuBr3", "space_group": "I4/mmm", "share_of_atoms": 0.556, "formation_energy_eV_per_atom": -1.117, "structure_is_by_analogy": true}, {"formula": "CsBr", "space_group": "Pm-3m", "share_of_atoms": 0.444, "formation_energy_eV_per_atom": -2.06, "structure_is_from": "the Materials Project"}], "energy_above_that_mixture_meV_per_atom": 22}, "notes_on_the_results": {"notes": ["The lowest orders that were compared lie within 1 meV per magnetic atom of each other, so in this method the crystal would order only below about 10 K, if at all, unless other pairs of spins couple more strongly.", "The crystal's relaxation began in space group I4/mcm with 18 atoms in the primitive cell, and didn't keep that symmetry.", "Another structure of this formula, one from Alexandria in space group I4/mcm, lies 6 meV per atom above the crystal.", "The magnetic order is undecided, since the lowest states are too close to rank with confidence.", "The gap depends on the order: in r²SCAN+rVV10 and on the same k-points, another state, with opposed spins and no net moment, has a gap that is 0.06 eV wider.", "The starting structure's symmetry leaves electrons in a partly filled degenerate level, so strains that split it were tried too, and led to this state.", "The band gap is indirect, from Γ to a point near k = (0.6, 0, 0). Both edges of the gap belong to the minority spin. The least direct gap within one spin lies at Γ. Here k is in the reciprocal axes of the conventional cell."], "on_the_method": {"known_error": "On compounds with a large volume per atom in our tests, it missed measured formation enthalpies by 0.06 eV per atom and volumes by 1.7% on average. Its competing phases and elements may have used any of our builds. Put on one zero, their energies agreed within 0.13 meV per atom in nine of ten, but about one magnetic run in fifty ended in another state."}}, "run_times": {"relaxation_and_ground_state": ["The learned potential PET-MAD, first guess at the structure, which DFT may not use (18 atoms): 14 s on 4 vCPUs (Intel Xeon).", "r²SCAN+rVV10 single point, 4 runs (18 atoms, spin-polarised): from 68 s (16 k-points, light settings) to 2.5 min (16 k-points) on 4 vCPUs (Intel Xeon), summing to 6.8 min.", "r²SCAN+rVV10 single point, 4 runs (spin-polarised, light settings): from 18 s (18 atoms, 4×4×4 k-mesh) to 45 s (36 atoms, 16 k-points) on 16 vCPUs, summing to 1.9 min.", "r²SCAN+rVV10 relaxation, 2 runs (18 atoms, spin-polarised): 60 s (128 k-points, 2 steps) and 5.7 min (75 k-points, 9 steps) on 16 vCPUs.", "r²SCAN+rVV10 single point, 5 runs (18 atoms, light settings): from 12 s (3×3×3 k-mesh) to 44 s (16 k-points, spin-polarised) on 4 vCPUs (Intel Xeon), summing to 2.2 min.", "r²SCAN+rVV10 single point, 10 runs (spin-polarised): from 6 s (18 atoms, 32 k-points, light settings) to 51 s (18 atoms, 72 k-points) on 16 vCPUs, summing to 4.1 min.", "r²SCAN+rVV10 relaxation, 5 runs (spin-polarised): from 18 s (18 atoms, 3×3×3 k-mesh, 8 steps) to 88 s (36 atoms, 15 k-points, 7 steps) on 16 vCPUs, summing to 4.4 min.", "r²SCAN+rVV10 single point with band energies, 2 runs (18 atoms, 72 k-points, spin-polarised): 39 s (bands at 20 k-points) and 67 s (bands at 58 k-points) on 16 vCPUs (Intel Xeon).", "Together these used 5.6 vCPU-hours."]}}